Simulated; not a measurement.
{"formula": "Bi2Fe2Al2O9", "space_group": "Pbam", "property": "relaxed structure and formation energy", "method": {"name": "r²SCAN+U (U = 2.5 eV on Fe)", "program": "dft", "known_error": "On oxides and halides with a U in our tests, it missed measured formation enthalpies by 0.03 eV per atom and volumes by 1% on average. Its competing phases and elements may have used any of our builds. Put on one zero, their energies agreed within 0.13 meV per atom in nine of ten, but about one magnetic run in fifty ended in another state."}, "notes": ["A learned potential took the relaxation's first steps, and DFT finished it. No distortion of lower symmetry was looked for, except any that an order of spins or orbitals brings, so the crystal may be unstable against one.", "The values with spin–orbit coupling rest on a further run, with no atom moved and the spins started along c. All the others leave it out. In our tests on four compounds of Pb, formation energies lay 0.12 eV per atom below measured enthalpies on average without the coupling, and 0.03 below with it.", "The hull is built from a list of measured and predicted phases of these elements, in the same method. Most of those were relaxed by a learned potential and then loosely by DFT, which in a few left the potential's cell as it was.", "The energies of the metals with a U, and of O₂, F₂ and Cl₂, each have a shift that is fitted to measured formation enthalpies.", "A label such as O1 counts that element's sites, in the structure's order.", "The formation energy is relative to rhombohedral Bi, Fe's fitted energy, fcc Al and O₂'s fitted energy.", "Our list of phases has no other structure of this formula, so none was compared.", "The relaxed crystal is itself among the listed phases, one from the Materials Project.", "In our tests on oxides, the gap in r²SCAN with a U missed measured ones by 0.5 eV on average, and was about as often too wide as too narrow.", "r²SCAN+U can choose the wrong magnetic order, or give one to a crystal that really has none."], "caution": "Some of these results are doubtful; see the notes after them.", "structure": {"cell": {"a": 7.925, "b": 8.326, "c": 5.906}, "sites": [["Bi", "4g", 0.1827, 0.3218, 0], ["Fe", "4e", 0, 0, 0.2641], ["Al", "4h", 0.1428, 0.6579, 0.5], ["O", "2d", 0, 0.5, 0.5], ["O", "4g", 0.1519, 0.0614, 0], ["O", "4h", 0.146, 0.0901, 0.5], ["O", "8i", 0.1252, 0.7828, 0.2521]], "relaxed_in": "r²SCAN+U (U = 2.5 eV on Fe)", "before_relaxation": {"source": "a calculated one from the Materials Project", "space_group": "Pbam", "cell": {"a": 7.952, "b": 8.446, "c": 5.975}, "sites": [["Bi", "4g", 0.182, 0.3197, 0], ["Fe", "4e", 0, 0, 0.2633], ["Al", "4h", 0.1434, 0.6576, 0.5], ["O", "2d", 0, 0.5, 0.5], ["O", "4g", 0.154, 0.0588, 0], ["O", "4h", 0.1455, 0.0893, 0.5], ["O", "8i", 0.1242, 0.7825, 0.2529]]}}, "values": {"formation_energy_eV_per_atom": -2.153, "energy_above_hull_meV_per_atom": 19, "band_gap_eV": 2.68, "gap_is_direct": false, "least_direct_gap_eV": 2.73, "density_g_per_cm3": 6.2, "volume_Å3_per_atom": 12.99, "magnetic_order": "antiferromagnetic", "kind_of_order_is_decided_in_this_method": true, "net_moment_μB_per_formula_unit": 0.0, "formation_energy_with_spin_orbit_eV_per_atom": -2.094, "band_gap_with_spin_orbit_eV": 2.61, "dimensions_of_bonding": 3, "is_polar": false, "nearest_neighbours_Å": {"Al–O": 1.73, "Fe–O": 1.96, "Bi–O": 2.15}, "neighbours": {"Bi": "6 O (4 at 2.15 to 2.39 and 2 at 2.99 Å) [4 more O at 3.54 to 3.61 Å]", "Fe": "6 O (2 at 1.96, 2 at 2.04 and 2 at 2.06 Å) [FeO₆ octahedron, angles 80 to 96°]", "Al": "4 O (1 at 1.73, 1 at 1.77 and 2 at 1.80 Å) [AlO₄ tetrahedron, angles 105 to 113°]", "O1": "2 Al at 1.73 Å (180° apart)", "O2": "2 Fe at 2.04 Å and 2 Bi at 2.18 and 2.39 Å", "O3": "1 Al at 1.77 Å and 2 Fe at 1.96 Å", "O4": "1 Al at 1.80 Å, 1 Fe at 2.06 Å and 2 Bi at 2.15 and 2.99 Å"}, "shortest_distances_of_other_pairs_Å": {"Fe–Fe": 2.79, "Bi–Fe": 3.31, "Fe–Al": 3.37, "Al–Al": 3.47, "Bi–Al": 3.53}, "lowest_mixture_of_other_formulas": [{"formula": "Bi2Al4O9", "space_group": "Pbam", "share_of_atoms": 0.5, "formation_energy_eV_per_atom": -2.75, "structure_is_from": "the Materials Project"}, {"formula": "Fe2O3", "space_group": "R-3c", "share_of_atoms": 0.333, "formation_energy_eV_per_atom": -1.703, "structure_is_from": "the Materials Project"}, {"formula": "Bi2O3", "space_group": "P2_1/c", "share_of_atoms": 0.167, "formation_energy_eV_per_atom": -1.373, "structure_is_from": "the Materials Project"}], "energy_above_that_mixture_meV_per_atom": 19}, "notes_on_the_results": {"notes": ["Through its 6 O, Bi shares edges with 2 Bi and 4 Fe, and corners with 2 Bi (Bi–O–Bi 140°) and 4 Al. Through its 6 O, Fe shares edges with 4 Bi and 2 Fe, and corners with 4 Al. Through its 4 O, Al shares corners with 4 Bi, 4 Fe and 1 Al (Al–O–Al 180°).", "In rougher runs, whose k-points may differ, another magnetic order lies only 0.3 meV per Fe above the one that is given, and has a gap in r²SCAN+U that is about 0.5 eV narrower.", "Occupations of the d shells' natural orbitals, out of 1 for each spin, with U = 2.5 eV on Fe: Fe, majority 1.00 × 3, 0.99 × 2 and minority 0.27, 0.24, 0.09 × 2, 0.08.", "The band gap is indirect, from Γ to the zone-boundary point k = (0, 0.5, 0.5). The least direct gap lies at Γ. Here k is in the reciprocal axes of the conventional cell."]}, "run_times": {"relaxation_and_ground_state": ["The learned potential PET-OMat, first guess at the structure, which DFT may not use (30 atoms): 12 s on 4 vCPUs (AMD EPYC).", "r²SCAN+U single point, 8 runs (30 atoms): from 15 s (16 k-points, light settings) to 32 s (24 k-points, spin-polarised) on 4 vCPUs (AMD EPYC), summing to 3.0 min.", "r²SCAN+U single point, 10 runs (spin-polarised): from 11 s (60 atoms, 8 k-points, light settings) to 31 s (30 atoms, 120 k-points) on 16 vCPUs (AMD EPYC), summing to 2.6 min.", "r²SCAN+U relaxation, 2 runs (30 atoms, 24 k-points, spin-polarised): 22 s (6 steps) and 25 s (5 steps) on 16 vCPUs (AMD EPYC).", "r²SCAN+U single point with band energies, 3 runs (30 atoms, spin-polarised): from 18 s (16 k-points, bands at 15 k-points) to 64 s (120 k-points, bands at 55 k-points) on 16 vCPUs (AMD EPYC), summing to 2.1 min.", "r²SCAN+U+SOC single point with band energies (30 atoms, 16 k-points, bands at 15 k-points): 44 s on 16 vCPUs (AMD EPYC).", "Together these used 1.9 vCPU-hours."]}}